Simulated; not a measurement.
{"formula": "Mn3ZnC2", "space_group": "P6_3/mmc", "property": "electric field gradients and quadrupole couplings", "method": {"name": "r²SCAN", "program": "dft", "known_error": "In our tests on 74 crystals, none a known magnet or with a U, 83 quadrupole couplings lay typically 10% from the measured ones, but small ones can be far off, and in four salts with nearly degenerate d orbitals Fe's Mössbauer splittings were mostly 1.6 to 3 times too large."}, "notes": ["The gradients are for atoms at rest. Vzz is the tensor's principal value of largest size. A coupling is the size of eQVzz/h, for the isotope's tabulated quadrupole moment Q (Stone, IAEA, INDC(NDS)-0833, 2021). A site's number counts its element's sites in the structure's order.", "The gradients are those of the magnetic state, whose order, uneven filling of the orbitals or slight distortion can give a site a gradient or an asymmetry that the structure's symmetry forbids. Where it makes a site's atoms differ, the largest is given. An NQR line leaves out the hyperfine field of that order, which would split it.", "The remaining notes are on the crystal's structure and ground state.", "r²SCAN can give a metal moments that are too large, or that the real one lacks, and can choose the wrong order."], "caution": "Some of these results are doubtful; see the notes after them.", "structure": {"cell": {"a": 2.892, "c": 17.348}, "sites": [["Mn", "2a", 0, 0, 0], ["Mn", "4f", "1/3", "2/3", 0.1287], ["Zn", "2b", 0, 0, 0.25], ["C", "4f", "1/3", "2/3", 0.5724]], "relaxed_in": "r²SCAN", "starting_structure": "a calculated one from the Open Quantum Materials Database"}, "values": {"sites": {"Mn1": {"Vzz_1e21_V_per_m2": -0.45, "asymmetry": 0.0, "Vzz_axis": "along c", "isotope": "55Mn", "quadrupole_coupling_size_MHz": 3.56, "highest_NQR_line_MHz": 1.07}, "Mn2": {"Vzz_1e21_V_per_m2": 0.92, "asymmetry": 0.0, "Vzz_axis": "along c", "isotope": "55Mn", "quadrupole_coupling_size_MHz": 7.37, "highest_NQR_line_MHz": 2.21}, "Zn": {"Vzz_1e21_V_per_m2": -6.72, "asymmetry": 0.0, "isotope": "67Zn", "quadrupole_coupling_size_MHz": 19.8, "highest_NQR_line_MHz": 5.95}, "C": {"Vzz_1e21_V_per_m2": 0.59, "asymmetry": 0.0}}}, "ground_state": {"method": "r²SCAN", "program": "dft", "energy_above_hull_meV_per_atom": 73, "magnetic_order": "ferromagnetic", "kind_of_order_is_decided_in_this_method": false}, "notes_on_the_results": {"notes": ["By Löwdin's projections, Mn1's d orbitals hold 5.63 electrons, and dxy + dx²−y² − (dxz + dyz)/2 − dz² is +0.03, with z along the axis of Vzz; Mn2's d orbitals hold 5.78 electrons, and dxy + dx²−y² − (dxz + dyz)/2 − dz² is −0.07, with z along the axis of Vzz. These counts move charge from anions to cations, so they compare only between sites with like neighbours, and to about 0.03 electron. A positive imbalance makes Vzz more positive, but uneven p orbitals, which aren't counted, often outweigh it.", "At Zn and C, a coarser mesh of k-points may change the gradient by up to a quarter, or by 0.04 × 10²¹ V/m² where it is small.", "The remaining notes are on the crystal's structure and ground state.", "The magnetic order is undecided, since the lowest states are too close to rank with confidence."]}, "run_times": {"this_property": ["r²SCAN single point with electric field gradients, 2 runs (12 atoms, spin-polarised): 17 s (867 k-points) and 23 s (1,936 k-points) on 16 vCPUs (AMD EPYC).", "r²SCAN single point (12 atoms, 867 k-points, spin-polarised): 17 s on 16 vCPUs (AMD EPYC).", "Together these used 15 vCPU-minutes."]}}